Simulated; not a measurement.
{"formula": "BiI3", "space_group": "R-3", "property": "relaxed structure and ground state", "method": {"name": "PBE0", "program": "dft", "in_general": "The crystal is relaxed with density functional theory in a plane-wave PAW code, using PBE0, a hybrid functional with a quarter of exact exchange, with spin. DFT starts from a learned potential's guess (PET-MAD or PET-OMat) where that lies near the starting structure, and from the starting structure too where the guess goes far. A few collinear magnetic orders are tried wherever a moment survives, and the relaxation keeps the starting symmetry unless such an order lowers it. All this is at 0 K, for perfectly ordered crystals, without zero-point energy, spin–orbit coupling, a Hubbard U or long-range dispersion forces. Here r²SCAN relaxes each crystal first and searches its magnetic orders. PBE0 then relaxes it again on a coarser k-mesh, and its energy is corrected to the usual mesh by the change that r²SCAN shows between the two. In HSE06, where we tested it, that leaves an error of about 2 meV per atom in an insulator, and up to 20 in a metal. Where both functionals give a crystal no moments and a gap of over 0.15 eV, and r²SCAN shows that the coarser mesh displaces its structure, that is corrected in the same way.", "caveats": ["Spin–orbit coupling, which is left out, may narrow this gap. In our tests on 266 insulators with bismuth, pooled over methods from PBE and r²SCAN to hybrids and G₀W₀, it took 0.45 eV off the gap in the median, and up to 1.7."]}, "structure": {"cell": {"a": 7.745, "c": 22.991}, "sites": [["Bi", "6c", 0, 0, 0.1668], ["I", "18f", 0.0193, 0.334, 0.9115]], "relaxed_in": "PBE0", "starting_structure": "a measured one from the Crystallography Open Database", "before_relaxation": {"space_group": "R-3", "cell": {"a": 7.516, "c": 20.718}, "sites": [["Bi", "6c", 0, 0, 0.1667], ["I", "18f", 0.002, 0.3415, 0.9195]]}}, "values": {"volume_Å3_per_atom": 49.77, "density_g_per_cm3": 4.92, "formation_energy_eV_per_atom": -0.526, "band_gap_eV": 3.88, "least_direct_gap_eV": 3.94, "magnetic_order": "none"}, "measured": ["Measured at an unlisted temperature: a = 7.516 Å and c = 20.718 Å (Zeitschrift für Kristallographie 123, 67, 1966; COD 8104287). The relaxed volume is 17.8% larger. In the measured cell, the relaxed fractional coordinates put every atom within 0.24 Å of its measured place."], "notes_on_the_results": {"notes": ["Relaxed BiI₃: space group R-3, 8 atoms in the primitive cell, 49.77 Å³ per atom, 4.92 g/cm³", "Neighbours: Bi has 6 I (3 at 3.08 and 3 at 3.09 Å) [BiI₆ octahedron, angles 87 to 94°]. I has 2 Bi at 3.08 and 3.09 Å (93° apart).", "The strongest bonds, judged by their lengths, form layers, and the shortest contact between those is I–I at 4.78 Å.", "Formation energy: −0.526 eV per atom, from rhombohedral Bi (space group R-3m) and solid I₂ (space group Cmce).", "Magnetism: no moments.", "r²SCAN had relaxed the crystal to 46.47 Å³ per atom.", "Band gap (PBE0): 3.88 eV, indirect, from a point near k = (0.11, 0.11, 1) to the zone-boundary point k = (0, 0, 1.5). At their nearest, the two edges' k-points lie 0.23 Å⁻¹ apart. The least direct gap is 3.94 eV, at the zone-boundary point k = (0, 0, 1.5). Spin–orbit coupling, which is left out, may narrow this gap. In our tests on 266 insulators with bismuth, pooled over methods from PBE and r²SCAN to hybrids and G₀W₀, it took 0.45 eV off the gap in the median, and up to 1.7. On this structure r²SCAN's gap is 2.89 eV, and its least direct gap is 2.97 eV. Here k is in the reciprocal axes of the conventional cell."]}, "run_times": {"this_calculation": ["r²SCAN single point, 3 runs (8 atoms): from 4 s (16 k-points) to 21 s (3×3×3 k-mesh, spin-polarised) on 4 vCPUs, summing to 34 s.", "r²SCAN relaxation (8 atoms, 3×3×3 k-mesh, 6 steps): 9 s on 4 vCPUs (Intel Xeon).", "r²SCAN relaxation (8 atoms, 100 k-points, 2 steps): 10 s on 16 vCPUs (Intel Xeon).", "PBE0 relaxation (8 atoms, 16 k-points, 10 steps): 56 s on 16 vCPUs (AMD EPYC).", "r²SCAN single point with band energies, 2 runs (8 atoms, 25 k-points): 10 s (bands at 25 k-points) and 15 s (bands at 53 k-points) on 4 vCPUs (AMD EPYC).", "PBE0 single point with band energies (8 atoms, 25 k-points, bands at 2 k-points): 29 s on 16 vCPUs (AMD EPYC).", "Together these used 30 vCPU-minutes."]}}